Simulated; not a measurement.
{"formula": "Ba(AsF6)(BF4)", "space_group": "Pnma", "property": "infrared spectrum", "method": {"name": "r²SCAN, from the harmonic vibrations at Γ and the Born charges", "program": "dft", "known_error": "In our tests of r²SCAN on 200 measured infrared and Raman lines of 41 crystals, half of the frequencies were within 1.6% and nine in ten within 7%, soft ones worst, but no intensity was compared with a measurement."}, "notes": ["By symmetry, the optical modes are 23Ag + 16B1g + 23B2g + 16B3g, seen in Raman spectra alone; 22B1u + 15B2u + 22B3u, seen in infrared spectra alone; and 16Au, seen in neither.", "Only a few kinds of bond are examined in naming a mode's motion, so it may also stretch others.", "The lines are at their harmonic, transverse frequencies, and a negative one is imaginary. Stability away from Γ wasn't calculated. Intensities are areas, averaged over directions and for a mole of the formula as it's written. A relative one has the largest as 100, and is null where symmetry forbids the line. Brackets give the direction of the field that is absorbed. Only the main shares of the kinetic energy are given.", "The remaining notes are on the crystal's structure and ground state.", "The gap of a halide in r²SCAN is typically 25 to 35% too narrow, by our tests."], "caution": "Some of these results are doubtful; see the notes after them.", "values": {"infrared_active_lines": 59, "strongest_line_cm-1": null, "as_calculated_for_the_unstable_structure": {"strongest_line_cm-1": 1049, "its_intensity_km_per_mol": 799, "total_intensity_km_per_mol": 4172, "highest_polar_longitudinal_frequency_cm-1": 1137, "lines": [{"frequency_cm-1": -35, "symmetry": "B1g", "relative_intensity": null, "raman_active": true, "kinetic_energy": "F 99%", "motion": "turns BF₄ groups"}, {"frequency_cm-1": -30, "symmetry": "B2g", "relative_intensity": null, "raman_active": true, "kinetic_energy": "F 96%"}, {"frequency_cm-1": -22, "symmetry": "B3g", "relative_intensity": null, "raman_active": true, "kinetic_energy": "F 97%"}, {"frequency_cm-1": 20, "symmetry": "B3g", "relative_intensity": null, "raman_active": true, "kinetic_energy": "F 99%", "motion": "turns BF₄ groups"}, {"frequency_cm-1": 24, "symmetry": "Au", "relative_intensity": null, "raman_active": false, "kinetic_energy": "F 97%", "motion": "turns AsF₆ groups"}, {"frequency_cm-1": 28, "symmetry": "B2u (∥ b)", "relative_intensity": 0, "raman_active": false, "kinetic_energy": "F 98%", "motion": "turns AsF₆ groups"}, {"frequency_cm-1": 32, "symmetry": "Ag", "relative_intensity": null, "raman_active": true, "kinetic_energy": "F 86%"}, {"frequency_cm-1": 38, "symmetry": "B1g", "relative_intensity": null, "raman_active": true, "kinetic_energy": "F 71%, As 20%"}, {"frequency_cm-1": 39, "symmetry": "B3g", "relative_intensity": null, "raman_active": true, "kinetic_energy": "F 96%", "motion": "turns AsF₆ groups"}, {"frequency_cm-1": 40, "symmetry": "B1u (∥ c)", "relative_intensity": 0, "raman_active": false, "kinetic_energy": "F 93%", "motion": "turns AsF₆ groups"}, {"frequency_cm-1": 41, "symmetry": "Ag", "relative_intensity": null, "raman_active": true, "kinetic_energy": "F 45%, Ba 32%, As 22%"}, {"frequency_cm-1": 42, "symmetry": "B2u (∥ b)", "relative_intensity": 0, "raman_active": false, "kinetic_energy": "F 97%", "motion": "turns AsF₆ groups"}, {"frequency_cm-1": 44, "symmetry": "Au", "relative_intensity": null, "raman_active": false, "kinetic_energy": "F 93%", "motion": "turns AsF₆ groups"}, {"frequency_cm-1": 45, "symmetry": "B3u (∥ a)", "relative_intensity": 0, "raman_active": false, "kinetic_energy": "F 96%", "motion": "turns AsF₆ groups"}, {"frequency_cm-1": 48, "symmetry": "B1g", "relative_intensity": null, "raman_active": true, "kinetic_energy": "F 95%", "motion": "turns AsF₆ groups"}, {"frequency_cm-1": 51, "symmetry": "Ag", "relative_intensity": null, "raman_active": true, "kinetic_energy": "F 62%, Ba 25%"}, {"frequency_cm-1": 51, "symmetry": "B1u (∥ c)", "relative_intensity": 0, "raman_active": false, "kinetic_energy": "F 53%, Ba 30%, As 15%"}, {"frequency_cm-1": 54, "symmetry": "Au", "relative_intensity": null, "raman_active": false, "kinetic_energy": "F 64%, Ba 24%"}, {"frequency_cm-1": 55, "symmetry": "B3u (∥ a)", "relative_intensity": 0, "raman_active": false, "kinetic_energy": "F 78%, As 21%"}, {"frequency_cm-1": 56, "symmetry": "B1g", "relative_intensity": null, "raman_active": true, "kinetic_energy": "F 75%, Ba 21%"}, {"frequency_cm-1": 56, "symmetry": "Ag", "relative_intensity": null, "raman_active": true, "kinetic_energy": "F 89%", "motion": "turns BF₄ groups"}, {"frequency_cm-1": 58, "symmetry": "B2u (∥ b)", "relative_intensity": 0, "raman_active": false, "kinetic_energy": "F 98%", "motion": "turns BF₄ groups"}, {"frequency_cm-1": 59, "symmetry": "B3u (∥ a)", "relative_intensity": 0, "raman_active": false, "kinetic_energy": "F 76%, As 18%"}, {"frequency_cm-1": 60, "symmetry": "B2g", "relative_intensity": null, "raman_active": true, "kinetic_energy": "F 68%, As 26%", "motion": "shifts AsF₆ groups"}, {"frequency_cm-1": 61, "symmetry": "B1g", "relative_intensity": null, "raman_active": true, "kinetic_energy": "F 85%"}, {"frequency_cm-1": 62, "symmetry": "Au", "relative_intensity": null, "raman_active": false, "kinetic_energy": "F 62%, Ba 32%"}, {"frequency_cm-1": 64, "symmetry": "B1u (∥ c)", "relative_intensity": 0, "raman_active": false, "kinetic_energy": "F 95%", "motion": "turns BF₄ groups"}, {"frequency_cm-1": 65, "symmetry": "B3g", "relative_intensity": null, "raman_active": true, "kinetic_energy": "F 58%, Ba 23%, As 17%"}, {"frequency_cm-1": 65, "symmetry": "B3g", "relative_intensity": null, "raman_active": true, "kinetic_energy": "F 58%, Ba 33%"}, {"frequency_cm-1": 65, "symmetry": "B2g", "relative_intensity": null, "raman_active": true, "kinetic_energy": "F 62%, As 37%", "motion": "shifts AsF₆ groups"}, {"frequency_cm-1": 74, "symmetry": "Ag", "relative_intensity": null, "raman_active": true, "kinetic_energy": "F 57%, Ba 23%, As 17%"}, {"frequency_cm-1": 74, "symmetry": "B2g", "relative_intensity": null, "raman_active": true, "kinetic_energy": "F 86%"}, {"frequency_cm-1": 76, "symmetry": "Au", "relative_intensity": null, "raman_active": false, "kinetic_energy": "F 86%"}, {"frequency_cm-1": 78, "symmetry": "B1u (∥ c)", "relative_intensity": 2, "raman_active": false, "kinetic_energy": "F 57%, Ba 23%, As 18%"}, {"frequency_cm-1": 78, "symmetry": "B2u (∥ b)", "relative_intensity": 1, "raman_active": false, "kinetic_energy": "F 85%", "motion": "turns BF₄ groups"}, {"frequency_cm-1": 78, "symmetry": "Au", "relative_intensity": null, "raman_active": false, "kinetic_energy": "F 100%", "motion": "turns BF₄ groups"}, {"frequency_cm-1": 78, "symmetry": "B1g", "relative_intensity": null, "raman_active": true, "kinetic_energy": "F 71%"}, {"frequency_cm-1": 83, "symmetry": "B3u (∥ a)", "relative_intensity": 1, "raman_active": false, "kinetic_energy": "F 67%, Ba 16%"}, {"frequency_cm-1": 84, "symmetry": "B3g", "relative_intensity": null, "raman_active": true, "kinetic_energy": "F 87%"}, {"frequency_cm-1": 85, "symmetry": "Ag", "relative_intensity": null, "raman_active": true, "kinetic_energy": "F 50%, Ba 38%"}, {"frequency_cm-1": 92, "symmetry": "B2u (∥ b)", "relative_intensity": 1, "raman_active": false, "kinetic_energy": "F 76%"}, {"frequency_cm-1": 92, "symmetry": "B1u (∥ c)", "relative_intensity": 0, "raman_active": false, "kinetic_energy": "F 49%, Ba 31%, As 17%"}, {"frequency_cm-1": 95, "symmetry": "B2g", "relative_intensity": null, "raman_active": true, "kinetic_energy": "Ba 62%, F 33%"}, {"frequency_cm-1": 113, "symmetry": "B3u (∥ a)", "relative_intensity": 7, "raman_active": false, "kinetic_energy": "Ba 76%, F 22%"}, {"frequency_cm-1": 119, "symmetry": "B2g", "relative_intensity": null, "raman_active": true, "kinetic_energy": "F 57%, Ba 36%", "motion": "shifts BF₄ groups"}, {"frequency_cm-1": 122, "symmetry": "B1u (∥ c)", "relative_intensity": 3, "raman_active": false, "kinetic_energy": "F 55%, Ba 39%"}, {"frequency_cm-1": 127, "symmetry": "Ag", "relative_intensity": null, "raman_active": true, "kinetic_energy": "F 63%, Ba 29%", "motion": "shifts BF₄ groups"}, {"frequency_cm-1": 128, "symmetry": "B2g", "relative_intensity": null, "raman_active": true, "kinetic_energy": "F 55%, Ba 39%"}, {"frequency_cm-1": 128, "symmetry": "B3u (∥ a)", "relative_intensity": 3, "raman_active": false, "kinetic_energy": "F 63%, Ba 30%", "motion": "shifts BF₄ groups"}, {"frequency_cm-1": 136, "symmetry": "Au", "relative_intensity": null, "raman_active": false, "kinetic_energy": "F 52%, Ba 43%"}, {"frequency_cm-1": 136, "symmetry": "B2u (∥ b)", "relative_intensity": 13, "raman_active": false, "kinetic_energy": "F 54%, Ba 42%"}, {"frequency_cm-1": 140, "symmetry": "B3g", "relative_intensity": null, "raman_active": true, "kinetic_energy": "F 58%, Ba 36%", "motion": "shifts BF₄ groups"}, {"frequency_cm-1": 140, "symmetry": "B1g", "relative_intensity": null, "raman_active": true, "kinetic_energy": "F 57%, Ba 37%"}, {"frequency_cm-1": 142, "symmetry": "B2g", "relative_intensity": null, "raman_active": true, "kinetic_energy": "Ba 52%, F 42%"}, {"frequency_cm-1": 148, "symmetry": "B3u (∥ a)", "relative_intensity": 4, "raman_active": false, "kinetic_energy": "F 57%, Ba 35%", "motion": "shifts BF₄ groups"}, {"frequency_cm-1": 151, "symmetry": "Ag", "relative_intensity": null, "raman_active": true, "kinetic_energy": "F 52%, Ba 43%"}, {"frequency_cm-1": 156, "symmetry": "B1u (∥ c)", "relative_intensity": 10, "raman_active": false, "kinetic_energy": "F 55%, Ba 40%", "motion": "shifts BF₄ groups"}, {"frequency_cm-1": 226, "symmetry": "B3u (∥ a)", "relative_intensity": 0, "raman_active": false, "kinetic_energy": "F 100%", "motion": "bends AsF₆ groups"}, {"frequency_cm-1": 226, "symmetry": "B1u (∥ c)", "relative_intensity": 0, "raman_active": false, "kinetic_energy": "F 100%", "motion": "bends AsF₆ groups"}, {"frequency_cm-1": 227, "symmetry": "Ag", "relative_intensity": null, "raman_active": true, "kinetic_energy": "F 100%", "motion": "bends AsF₆ groups"}, {"frequency_cm-1": 227, "symmetry": "B2g", "relative_intensity": null, "raman_active": true, "kinetic_energy": "F 100%", "motion": "bends AsF₆ groups"}, {"frequency_cm-1": 227, "symmetry": "B3g", "relative_intensity": null, "raman_active": true, "kinetic_energy": "F 100%", "motion": "bends AsF₆ groups"}, {"frequency_cm-1": 227, "symmetry": "Au", "relative_intensity": null, "raman_active": false, "kinetic_energy": "F 100%", "motion": "bends AsF₆ groups"}, {"frequency_cm-1": 228, "symmetry": "B1g", "relative_intensity": null, "raman_active": true, "kinetic_energy": "F 100%", "motion": "bends AsF₆ groups"}, {"frequency_cm-1": 228, "symmetry": "B2u (∥ b)", "relative_intensity": 0, "raman_active": false, "kinetic_energy": "F 100%", "motion": "bends AsF₆ groups"}, {"frequency_cm-1": 237, "symmetry": "Au", "relative_intensity": null, "raman_active": false, "kinetic_energy": "F 100%", "motion": "bends AsF₆ groups"}, {"frequency_cm-1": 238, "symmetry": "B3g", "relative_intensity": null, "raman_active": true, "kinetic_energy": "F 100%", "motion": "bends AsF₆ groups"}, {"frequency_cm-1": 238, "symmetry": "B2u (∥ b)", "relative_intensity": 0, "raman_active": false, "kinetic_energy": "F 100%", "motion": "bends AsF₆ groups"}, {"frequency_cm-1": 238, "symmetry": "B1g", "relative_intensity": null, "raman_active": true, "kinetic_energy": "F 100%", "motion": "bends AsF₆ groups"}, {"frequency_cm-1": 335, "symmetry": "Au", "relative_intensity": null, "raman_active": false, "kinetic_energy": "F 100%", "motion": "bends BF₄ groups"}, {"frequency_cm-1": 335, "symmetry": "B2u (∥ b)", "relative_intensity": 0, "raman_active": false, "kinetic_energy": "F 100%", "motion": "bends BF₄ groups"}, {"frequency_cm-1": 341, "symmetry": "B3u (∥ a)", "relative_intensity": 0, "raman_active": false, "kinetic_energy": "F 100%", "motion": "bends AsF₆ groups"}, {"frequency_cm-1": 341, "symmetry": "B2g", "relative_intensity": null, "raman_active": true, "kinetic_energy": "F 100%", "motion": "bends AsF₆ groups"}, {"frequency_cm-1": 342, "symmetry": "B3g", "relative_intensity": null, "raman_active": true, "kinetic_energy": "F 100%", "motion": "bends BF₄ groups"}, {"frequency_cm-1": 342, "symmetry": "B1g", "relative_intensity": null, "raman_active": true, "kinetic_energy": "F 100%", "motion": "bends BF₄ groups"}, {"frequency_cm-1": 342, "symmetry": "B1u (∥ c)", "relative_intensity": 0, "raman_active": false, "kinetic_energy": "F 100%", "motion": "bends AsF₆ groups"}, {"frequency_cm-1": 344, "symmetry": "Ag", "relative_intensity": null, "raman_active": true, "kinetic_energy": "F 100%", "motion": "bends AsF₆ groups"}, {"frequency_cm-1": 347, "symmetry": "B1u (∥ c)", "relative_intensity": 0, "raman_active": false, "kinetic_energy": "F 100%", "motion": "bends BF₄ groups"}, {"frequency_cm-1": 348, "symmetry": "Ag", "relative_intensity": null, "raman_active": true, "kinetic_energy": "F 99%", "motion": "bends BF₄ groups"}, {"frequency_cm-1": 349, "symmetry": "B3u (∥ a)", "relative_intensity": 0, "raman_active": false, "kinetic_energy": "F 100%"}, {"frequency_cm-1": 349, "symmetry": "B2g", "relative_intensity": null, "raman_active": true, "kinetic_energy": "F 100%", "motion": "bends BF₄ groups"}, {"frequency_cm-1": 353, "symmetry": "B1u (∥ c)", "relative_intensity": 0, "raman_active": false, "kinetic_energy": "F 100%", "motion": "bends AsF₆ groups"}, {"frequency_cm-1": 353, "symmetry": "B2u (∥ b)", "relative_intensity": 0, "raman_active": false, "kinetic_energy": "F 100%", "motion": "bends AsF₆ groups"}, {"frequency_cm-1": 354, "symmetry": "Ag", "relative_intensity": null, "raman_active": true, "kinetic_energy": "F 99%", "motion": "bends AsF₆ groups"}, {"frequency_cm-1": 354, "symmetry": "B3u (∥ a)", "relative_intensity": 0, "raman_active": false, "kinetic_energy": "F 99%", "motion": "bends AsF₆ groups"}, {"frequency_cm-1": 354, "symmetry": "Au", "relative_intensity": null, "raman_active": false, "kinetic_energy": "F 100%", "motion": "bends AsF₆ groups"}, {"frequency_cm-1": 354, "symmetry": "B1g", "relative_intensity": null, "raman_active": true, "kinetic_energy": "F 99%", "motion": "bends AsF₆ groups"}, {"frequency_cm-1": 354, "symmetry": "B2g", "relative_intensity": null, "raman_active": true, "kinetic_energy": "F 100%", "motion": "bends AsF₆ groups"}, {"frequency_cm-1": 355, "symmetry": "B3g", "relative_intensity": null, "raman_active": true, "kinetic_energy": "F 99%", "motion": "bends AsF₆ groups"}, {"frequency_cm-1": 374, "symmetry": "Ag", "relative_intensity": null, "raman_active": true, "kinetic_energy": "F 66%, As 34%", "motion": "bends AsF₆ groups"}, {"frequency_cm-1": 376, "symmetry": "B3u (∥ a)", "relative_intensity": 11, "raman_active": false, "kinetic_energy": "F 67%, As 33%", "motion": "bends AsF₆ groups"}, {"frequency_cm-1": 378, "symmetry": "Au", "relative_intensity": null, "raman_active": false, "kinetic_energy": "F 65%, As 35%", "motion": "bends AsF₆ groups"}, {"frequency_cm-1": 380, "symmetry": "B1u (∥ c)", "relative_intensity": 12, "raman_active": false, "kinetic_energy": "F 67%, As 32%", "motion": "bends AsF₆ groups"}, {"frequency_cm-1": 381, "symmetry": "B2u (∥ b)", "relative_intensity": 11, "raman_active": false, "kinetic_energy": "F 65%, As 34%", "motion": "bends AsF₆ groups"}, {"frequency_cm-1": 381, "symmetry": "B3u (∥ a)", "relative_intensity": 0, "raman_active": false, "kinetic_energy": "F 67%, As 33%", "motion": "bends AsF₆ groups"}, {"frequency_cm-1": 381, "symmetry": "B3g", "relative_intensity": null, "raman_active": true, "kinetic_energy": "F 66%, As 34%", "motion": "bends AsF₆ groups"}, {"frequency_cm-1": 383, "symmetry": "B1g", "relative_intensity": null, "raman_active": true, "kinetic_energy": "F 66%, As 33%", "motion": "bends AsF₆ groups"}, {"frequency_cm-1": 388, "symmetry": "B2g", "relative_intensity": null, "raman_active": true, "kinetic_energy": "F 69%, As 30%", "motion": "bends AsF₆ groups"}, {"frequency_cm-1": 389, "symmetry": "Ag", "relative_intensity": null, "raman_active": true, "kinetic_energy": "F 69%, As 30%", "motion": "bends AsF₆ groups"}, {"frequency_cm-1": 393, "symmetry": "B1u (∥ c)", "relative_intensity": 0, "raman_active": false, "kinetic_energy": "F 71%, As 28%", "motion": "bends AsF₆ groups"}, {"frequency_cm-1": 396, "symmetry": "B2g", "relative_intensity": null, "raman_active": true, "kinetic_energy": "F 72%, As 28%", "motion": "bends AsF₆ groups"}, {"frequency_cm-1": 525, "symmetry": "B2u (∥ b)", "relative_intensity": 0, "raman_active": false, "kinetic_energy": "F 91%", "motion": "bends BF₄ groups"}, {"frequency_cm-1": 525, "symmetry": "Au", "relative_intensity": null, "raman_active": false, "kinetic_energy": "F 91%", "motion": "bends BF₄ groups"}, {"frequency_cm-1": 526, "symmetry": "B1g", "relative_intensity": null, "raman_active": true, "kinetic_energy": "F 91%", "motion": "bends BF₄ groups"}, {"frequency_cm-1": 526, "symmetry": "B3g", "relative_intensity": null, "raman_active": true, "kinetic_energy": "F 91%", "motion": "bends BF₄ groups"}, {"frequency_cm-1": 528, "symmetry": "Ag", "relative_intensity": null, "raman_active": true, "kinetic_energy": "F 92%", "motion": "bends BF₄ groups"}, {"frequency_cm-1": 529, "symmetry": "B1u (∥ c)", "relative_intensity": 0, "raman_active": false, "kinetic_energy": "F 91%", "motion": "bends BF₄ groups"}, {"frequency_cm-1": 529, "symmetry": "B3u (∥ a)", "relative_intensity": 0, "raman_active": false, "kinetic_energy": "F 91%", "motion": "bends BF₄ groups"}, {"frequency_cm-1": 529, "symmetry": "B2g", "relative_intensity": null, "raman_active": true, "kinetic_energy": "F 92%", "motion": "bends BF₄ groups"}, {"frequency_cm-1": 530, "symmetry": "Ag", "relative_intensity": null, "raman_active": true, "kinetic_energy": "F 91%", "motion": "bends BF₄ groups"}, {"frequency_cm-1": 532, "symmetry": "B2g", "relative_intensity": null, "raman_active": true, "kinetic_energy": "F 91%", "motion": "bends BF₄ groups"}, {"frequency_cm-1": 533, "symmetry": "B1u (∥ c)", "relative_intensity": 0, "raman_active": false, "kinetic_energy": "F 91%", "motion": "bends BF₄ groups"}, {"frequency_cm-1": 533, "symmetry": "B3u (∥ a)", "relative_intensity": 0, "raman_active": false, "kinetic_energy": "F 91%", "motion": "bends BF₄ groups"}, {"frequency_cm-1": 543, "symmetry": "B2u (∥ b)", "relative_intensity": 0, "raman_active": false, "kinetic_energy": "F 100%", "motion": "stretches As–F antisymmetrically"}, {"frequency_cm-1": 544, "symmetry": "B1g", "relative_intensity": null, "raman_active": true, "kinetic_energy": "F 100%", "motion": "stretches As–F antisymmetrically"}, {"frequency_cm-1": 546, "symmetry": "Au", "relative_intensity": null, "raman_active": false, "kinetic_energy": "F 100%", "motion": "stretches As–F antisymmetrically"}, {"frequency_cm-1": 547, "symmetry": "B3g", "relative_intensity": null, "raman_active": true, "kinetic_energy": "F 100%", "motion": "stretches As–F antisymmetrically"}, {"frequency_cm-1": 558, "symmetry": "B2g", "relative_intensity": null, "raman_active": true, "kinetic_energy": "F 99%", "motion": "stretches As–F antisymmetrically"}, {"frequency_cm-1": 561, "symmetry": "Ag", "relative_intensity": null, "raman_active": true, "kinetic_energy": "F 99%", "motion": "stretches As–F antisymmetrically"}, {"frequency_cm-1": 565, "symmetry": "B1u (∥ c)", "relative_intensity": 3, "raman_active": false, "kinetic_energy": "F 99%", "motion": "stretches As–F antisymmetrically"}, {"frequency_cm-1": 580, "symmetry": "B3u (∥ a)", "relative_intensity": 3, "raman_active": false, "kinetic_energy": "F 98%", "motion": "stretches As–F antisymmetrically"}, {"frequency_cm-1": 656, "symmetry": "Au", "relative_intensity": null, "raman_active": false, "kinetic_energy": "F 72%, As 28%", "motion": "stretches As–F antisymmetrically"}, {"frequency_cm-1": 658, "symmetry": "B3u (∥ a)", "relative_intensity": 37, "raman_active": false, "kinetic_energy": "F 72%, As 28%", "motion": "stretches As–F antisymmetrically"}, {"frequency_cm-1": 658, "symmetry": "B3g", "relative_intensity": null, "raman_active": true, "kinetic_energy": "F 71%, As 29%", "motion": "stretches As–F antisymmetrically"}, {"frequency_cm-1": 659, "symmetry": "Ag", "relative_intensity": null, "raman_active": true, "kinetic_energy": "F 71%, As 29%", "motion": "stretches As–F antisymmetrically"}, {"frequency_cm-1": 660, "symmetry": "B2u (∥ b)", "relative_intensity": 51, "raman_active": false, "kinetic_energy": "F 71%, As 29%", "motion": "stretches As–F antisymmetrically"}, {"frequency_cm-1": 662, "symmetry": "B1g", "relative_intensity": null, "raman_active": true, "kinetic_energy": "F 71%, As 29%", "motion": "stretches As–F antisymmetrically"}, {"frequency_cm-1": 670, "symmetry": "B1u (∥ c)", "relative_intensity": 16, "raman_active": false, "kinetic_energy": "F 89%", "motion": "stretches As–F"}, {"frequency_cm-1": 673, "symmetry": "B3u (∥ a)", "relative_intensity": 1, "raman_active": false, "kinetic_energy": "F 97%", "motion": "stretches As–F"}, {"frequency_cm-1": 674, "symmetry": "B2g", "relative_intensity": null, "raman_active": true, "kinetic_energy": "F 96%", "motion": "stretches As–F"}, {"frequency_cm-1": 674, "symmetry": "Ag", "relative_intensity": null, "raman_active": true, "kinetic_energy": "F 97%", "motion": "stretches As–F symmetrically"}, {"frequency_cm-1": 683, "symmetry": "B1u (∥ c)", "relative_intensity": 12, "raman_active": false, "kinetic_energy": "F 79%, As 20%", "motion": "stretches As–F"}, {"frequency_cm-1": 683, "symmetry": "B2g", "relative_intensity": null, "raman_active": true, "kinetic_energy": "F 72%, As 27%", "motion": "stretches As–F antisymmetrically"}, {"frequency_cm-1": 717, "symmetry": "B3u (∥ a)", "relative_intensity": 11, "raman_active": false, "kinetic_energy": "F 74%, As 26%", "motion": "stretches As–F antisymmetrically"}, {"frequency_cm-1": 720, "symmetry": "Ag", "relative_intensity": null, "raman_active": true, "kinetic_energy": "F 73%, As 27%", "motion": "stretches As–F antisymmetrically"}, {"frequency_cm-1": 730, "symmetry": "B1u (∥ c)", "relative_intensity": 14, "raman_active": false, "kinetic_energy": "F 70%, As 29%", "motion": "stretches As–F antisymmetrically"}, {"frequency_cm-1": 736, "symmetry": "B2g", "relative_intensity": null, "raman_active": true, "kinetic_energy": "F 70%, As 29%", "motion": "stretches As–F antisymmetrically"}, {"frequency_cm-1": 800, "symmetry": "B3u (∥ a)", "relative_intensity": 0, "raman_active": false, "kinetic_energy": "F 100%", "motion": "stretches B–F symmetrically"}, {"frequency_cm-1": 801, "symmetry": "B1u (∥ c)", "relative_intensity": 0, "raman_active": false, "kinetic_energy": "F 100%", "motion": "stretches B–F symmetrically"}, {"frequency_cm-1": 802, "symmetry": "B2g", "relative_intensity": null, "raman_active": true, "kinetic_energy": "F 100%", "motion": "stretches B–F symmetrically"}, {"frequency_cm-1": 803, "symmetry": "Ag", "relative_intensity": null, "raman_active": true, "kinetic_energy": "F 100%", "motion": "stretches B–F symmetrically"}, {"frequency_cm-1": 1049, "symmetry": "B2u (∥ b)", "relative_intensity": 100, "raman_active": false, "kinetic_energy": "B 80%, F 20%", "motion": "stretches B–F antisymmetrically"}, {"frequency_cm-1": 1049, "symmetry": "B1u (∥ c)", "relative_intensity": 96, "raman_active": false, "kinetic_energy": "B 81%, F 19%", "motion": "stretches B–F antisymmetrically"}, {"frequency_cm-1": 1049, "symmetry": "Au", "relative_intensity": null, "raman_active": false, "kinetic_energy": "B 80%, F 20%", "motion": "stretches B–F antisymmetrically"}, {"frequency_cm-1": 1053, "symmetry": "Ag", "relative_intensity": null, "raman_active": true, "kinetic_energy": "B 81%, F 19%", "motion": "stretches B–F antisymmetrically"}, {"frequency_cm-1": 1054, "symmetry": "B3u (∥ a)", "relative_intensity": 62, "raman_active": false, "kinetic_energy": "B 80%, F 20%", "motion": "stretches B–F antisymmetrically"}, {"frequency_cm-1": 1054, "symmetry": "B3g", "relative_intensity": null, "raman_active": true, "kinetic_energy": "B 80%, F 20%", "motion": "stretches B–F antisymmetrically"}, {"frequency_cm-1": 1055, "symmetry": "B1g", "relative_intensity": null, "raman_active": true, "kinetic_energy": "B 80%, F 20%", "motion": "stretches B–F antisymmetrically"}, {"frequency_cm-1": 1065, "symmetry": "Ag", "relative_intensity": null, "raman_active": true, "kinetic_energy": "B 81%, F 19%", "motion": "stretches B–F antisymmetrically"}, {"frequency_cm-1": 1066, "symmetry": "B2g", "relative_intensity": null, "raman_active": true, "kinetic_energy": "B 81%, F 19%", "motion": "stretches B–F antisymmetrically"}, {"frequency_cm-1": 1090, "symmetry": "B2g", "relative_intensity": null, "raman_active": true, "kinetic_energy": "B 78%, F 21%", "motion": "stretches B–F antisymmetrically"}, {"frequency_cm-1": 1099, "symmetry": "B1u (∥ c)", "relative_intensity": 6, "raman_active": false, "kinetic_energy": "B 78%, F 21%", "motion": "stretches B–F antisymmetrically"}, {"frequency_cm-1": 1112, "symmetry": "B3u (∥ a)", "relative_intensity": 29, "raman_active": false, "kinetic_energy": "B 79%, F 21%", "motion": "stretches B–F antisymmetrically"}]}}, "structure": {"cell": {"a": 10.519, "b": 6.346, "c": 11.949}, "sites": [["Ba", "4c", 0.2372, 0.25, 0.1105], ["B", "4c", 0.3602, 0.25, 0.4281], ["As", "4c", 0.4818, 0.25, 0.8009], ["F", "4c", 0.0773, 0.25, 0.815], ["F", "4c", 0.3245, 0.25, 0.3153], ["F", "4c", 0.3864, 0.25, 0.9202], ["F", "4c", 0.4927, 0.25, 0.4353], ["F", "8d", 0.0757, 0.0552, 0.6368], ["F", "8d", 0.115, 0.5555, 0.2427], ["F", "8d", 0.1888, 0.571, 0.9807]], "relaxed_in": "r²SCAN", "starting_structure": "a calculated one from the Materials Project"}, "ground_state": {"method": "r²SCAN", "program": "dft", "energy_above_hull_meV_per_atom": 0, "magnetic_order": "none"}, "notes_on_the_results": {"notes": ["The second strongest line, at 1049 cm⁻¹, is 96% as strong as the strongest, so a small error could make them change places. No line or strength counts as a value, since the structure is unstable.", "The Born charges, as means over directions and each element's atoms, are 2.75 for Ba, 2.51 for B, 3.98 for As and −0.92 for F. A line's dipole needn't follow from the mean Born charges, since their principal values run from −1.78 to −0.56 for F.", "An imaginary frequency means that in r²SCAN the crystal would distort along that vibration. Moving the atoms along the vibration at 35i cm⁻¹ would lower the space group to P2_1/c."]}, "run_times": {"this_property": ["r²SCAN DFPT Γ-point phonons, permittivity and Born charges with their ground state (52 atoms, 12 k-points, further k-points of its own for the field's response): 3.9 min on 16 vCPUs (Intel Xeon)."]}}